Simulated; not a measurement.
{"formula": "Y2Ti2GeSi", "space_group": "P4mm", "property": "magnetic ground state among collinear orders", "method": {"name": "r²SCAN", "program": "dft", "known_error": "On metals with no moment on V to Ni or in an f shell in our tests, it told rightly whether a magnet has a net moment or is an antiferromagnet in 4 of 7, gave moments to 7 of 18 that have no magnetic order, and made weak magnets' moments several times too large. Its competing phases and elements may have used any of our builds. Put on one zero, their energies agreed within 0.13 meV per atom in nine of ten, but about one magnetic run in fifty ended in another state."}, "notes": ["The moments are spins alone, and a site's is that within a sphere whose radius is about 0.4 of its atom's shortest bond.", "A label such as Y1 counts that element's sites, in the structure's order.", "r²SCAN can give a metal moments that are too large, or that the real one lacks, and can choose the wrong order."], "caution": "Some of these results are doubtful; see the notes after them.", "values": {"magnetic_order": "antiferromagnetic", "kind_of_order_is_decided_in_this_method": true, "net_moment_μB_per_formula_unit": 0.0, "site_moments_μB": {"Y1": [0.21, -0.21], "Y2": [0.15, -0.15], "Ti": [0.71, -0.71], "Ge": [0.06, -0.06]}, "list_of_orders": [{"order": "the ground state's order (spins opposed in none of the Ti–Ti pairs at 2.85 Å, none at 4.03 Å and all at 7.71 Å)", "energy_meV_per_magnetic_atom": -14.3}, {"order": "spins opposed in none of the Ti–Ti pairs at 2.85 Å, none at 4.03 Å and half at 7.71 Å", "energy_meV_per_magnetic_atom": -5.5}, {"order": "parallel spins", "energy_meV_per_magnetic_atom": 0}, {"order": "spins opposed in half of the Ti–Ti pairs at 2.85 Å, half at 4.03 Å and all at 7.71 Å", "energy_meV_per_magnetic_atom": 49}]}, "structure": {"cell": {"a": 4.032, "c": 7.707}, "sites": [["Y", "1a", 0, 0, 0], ["Y", "1b", 0.5, 0.5, 0.3033], ["Ti", "2c", 0.5, 0, 0.6555], ["Ge", "1a", 0, 0, 0.4133], ["Si", "1b", 0.5, 0.5, 0.8893]], "relaxed_in": "r²SCAN", "starting_structure": "a calculated one from the Open Quantum Materials Database"}, "ground_state": {"method": "r²SCAN", "program": "dft", "energy_above_hull_meV_per_atom": 0}, "notes_on_the_results": {"notes": ["By their coarse meshes of k-points, the list's energies can be several meV off.", "Spins are parallel out to 6.38 Å, and opposed in all of the Ti–Ti pairs at 7.71 Å and in none at 8.06 Å. The spins form alternating (001) layers, 7.7 Å apart.", "This is the lowest state found from ten collinear starts. The list's distances and energies, per Ti, are from rougher runs with fewer k-points, on the structure relaxed from parallel spins. With the full k-points, and relaxed only where that promised a gain, this state lies 13.3 meV per Ti below parallel spins. Relaxing this order promised next to no gain, so its structure is the one to which the parallel start relaxed. The list leaves out further states, from +57 up."]}}